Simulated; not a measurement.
{"formula": "Re", "space_group": "P6_3/mmc", "property": "the elastic constants, and the bulk, shear and Young's moduli, in HSE06", "method": {"name": "small strains in HSE06, starting from the crystal as relaxed in HSE06", "program": "dft", "run_in": "HSE06", "as_run": ["The DFT code strained the relaxed crystal in HSE06. Its stresses are corrected for a coarse k-mesh by runs of r²SCAN. r²SCAN has next to no gap there, so that correction is rough."], "in_general": "The crystal is relaxed in HSE06, with D3 dispersion if its ground state is in HSE06+D3 or has layers, chains or molecules, and strained slightly along each independent direction, in its magnetic order. Each cell's atoms are relaxed on a coarse k-mesh, and r²SCAN's change of stress on a fine one corrects for that, except in magnetic, correlated or nearly gapless insulators. The moduli are Hill's means at 0 K. The DFT code relaxes the crystal and each strained cell's atoms, and gives the stresses. Our own scripts combine them and fit the constants."}, "caution": "Some of these results are doubtful; see the notes after them.", "values": {"bulk_modulus_in_HSE06_in_GPa": 406, "shear_modulus_in_HSE06_in_GPa": 193, "Young's_modulus_in_HSE06_in_GPa": 500}, "structure": {"cell": {"a": 2.748, "c": 4.444}, "sites": [["Re", "2c", "1/3", "2/3", 0.25]], "relaxed_in": "HSE06", "starting_structure": "a measured one from the Crystallography Open Database"}, "notes_on_the_results": {"notes": ["The DFT code strained the relaxed crystal in HSE06. Its stresses are corrected for a coarse k-mesh by runs of r²SCAN. r²SCAN has next to no gap there, so that correction is rough.", "Elastic constants in GPa (atoms relaxed under strains of about 2%, x along a and y in the plane of a and b): C₁₁ = 708, C₁₂ = 281, C₁₃ = 228, C₃₃ = 759, C₄₄ = 149.", "A polycrystal, by Hill's mean: bulk modulus 406 GPa, shear modulus 193 GPa, Young's modulus 500 GPa, Poisson's ratio 0.29.", "With 2,560 k-points on the coarse mesh in place of 1,764, the bulk and shear moduli are 406 and 194 GPa, and single strains' stiffnesses move by up to 1%.", "Held at the hybrid's lattice and not its own, and with its atoms relaxed, r²SCAN gives a bulk modulus of 408 GPa and a shear modulus of 189 GPa."], "on_the_method": {"caveats": ["With 2,560 k-points on the coarse mesh in place of 1,764, the bulk and shear moduli are 406 and 194 GPa, and single strains' stiffnesses move by up to 1%."]}}, "run_times": {"this_calculation": ["r²SCAN relaxation in a fixed cell for the elastic constants, 5 runs (2 atoms, 17,100 k-points): from 3 s (1 step) to 75 s (10 steps) on 16 vCPUs, summing to 2.3 min.", "HSE06 relaxation in a fixed cell for the elastic constants, 4 runs (2 atoms, 1,764 k-points): from 22 s (1 step) to 23 min (12 steps) on 16 vCPUs, summing to 29 min.", "r²SCAN single point for the elastic constants, 10 runs (2 atoms): from 2 s (2,560 k-points) to 14 s (17,100 k-points) on 4 vCPUs, summing to 70 s.", "r²SCAN single point for the elastic constants, 2 runs (2 atoms, 17,100 k-points): 9 to 25 s each on 16 vCPUs (AMD EPYC).", "HSE06 single point for the elastic constants, 4 runs (2 atoms, 2,560 k-points): 36 s to 2.4 min each on 16 vCPUs, summing to 6.9 min.", "Together these used 11 vCPU-hours."]}}